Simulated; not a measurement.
{"formula": "HfPd4In3", "space_group": "I4/mmm", "property": "relaxed structure and formation energy", "method": {"name": "r²SCAN", "program": "dft", "known_error": "On alloys and other crystals with few anions or none in our tests, it missed measured formation enthalpies by 0.05 eV per atom and volumes by 1.5% on average. Its competing phases and elements may have used one too. Put on one zero, their energies agreed within 0.13 meV per atom in nine of ten, but about one magnetic run in fifty ended in another state."}, "notes": ["A learned potential took the relaxation's first steps, and DFT finished it. No distortion of lower symmetry was looked for, except any that an order of spins or orbitals brings, so the crystal may be unstable against one.", "The values with spin–orbit coupling rest on a further run, with no atom moved. All the others leave it out.", "The hull is built from a list of measured and predicted phases of these elements, in the same method. Most of those were relaxed by a learned potential and then loosely by DFT, which in a few left the potential's cell as it was.", "In our tests the cohesive energies of 22 transition metals missed by 0.4 eV per atom on average, and a compound carries its elements' errors in proportion.", "The states at the Fermi level are averaged over about 0.1 eV.", "A label such as In1 counts that element's sites, in the structure's order.", "The formation energy is relative to hcp Hf, fcc Pd (ferromagnetic in r²SCAN, unlike the real metal; the moments lower that metal by about 10 meV per Pd atom) and tetragonal In.", "Our list of phases has no other structure of this formula, so none was compared."], "structure": {"cell": {"a": 4.652, "c": 12.958}, "sites": [["Hf", "2a", 0, 0, 0], ["Pd", "8g", 0, 0.5, 0.1223], ["In", "2b", 0, 0, 0.5], ["In", "4e", 0, 0, 0.2502]], "relaxed_in": "r²SCAN", "before_relaxation": {"source": "a calculated one from the Alexandria database", "space_group": "I4/mmm", "cell": {"a": 4.688, "c": 13.082}, "sites": [["Hf", "2a", 0, 0, 0], ["Pd", "8g", 0, 0.5, 0.1217], ["In", "2b", 0, 0, 0.5], ["In", "4e", 0, 0, 0.25]]}}, "values": {"formation_energy_eV_per_atom": -0.657, "energy_above_hull_meV_per_atom": 17, "cohesive_energy_eV_per_atom": 4.4, "band_gap_eV": 0.0, "states_at_fermi_level_per_eV_per_atom": 0.23, "unenhanced_sommerfeld_coefficient_mJ_per_K2_per_mol_of_atoms": 0.55, "density_g_per_cm3": 11.23, "volume_Å3_per_atom": 17.53, "magnetic_order": "none", "formation_energy_with_spin_orbit_eV_per_atom": -0.655, "band_gap_with_spin_orbit_eV": 0.0, "states_at_fermi_level_with_spin_orbit_per_eV_per_atom": 0.23, "dimensions_of_bonding": 3, "is_polar": false, "nearest_neighbours_Å": {"Hf–Pd": 2.81, "Pd–In": 2.81}, "neighbours": {"Hf": "8 Pd at 2.81 Å and 6 In (2 at 3.24 and 4 at 3.29 Å)", "Pd": "2 Hf at 2.81 Å, 6 In (2 at 2.81, 2 at 2.85 and 2 at 2.86 Å) and 6 Pd (1 at 3.17, 4 at 3.29 and 1 at 3.31 Å)", "In1": "8 Pd at 2.81 Å, 2 In at 3.24 Å and 4 Hf at 3.29 Å", "In2": "8 Pd (4 at 2.85 and 4 at 2.86 Å), 5 In (1 at 3.24 and 4 at 3.29 Å) and 1 Hf at 3.24 Å"}, "lowest_mixture_of_other_formulas": [{"formula": "Pd2In3", "space_group": "P-3m1", "share_of_atoms": 0.5, "formation_energy_eV_per_atom": -0.556, "structure_is_from": "the Materials Project"}, {"formula": "Pd2HfIn", "space_group": "Fm-3m", "share_of_atoms": 0.3, "formation_energy_eV_per_atom": -0.733, "structure_is_from": "the Materials Project"}, {"formula": "HfPd3", "space_group": "P6_3/mmc", "share_of_atoms": 0.2, "formation_energy_eV_per_atom": -0.881, "structure_is_from": "the Materials Project"}], "energy_above_that_mixture_meV_per_atom": 17}, "notes_on_the_results": {"notes": ["The relaxed crystal is itself among the listed phases, one from Alexandria.", "No lower state came from starting with parallel or opposed spins."]}, "run_times": {"relaxation_and_ground_state": ["The learned potential PET-MAD, first guess at the structure, which DFT may not use (8 atoms): 14 s on 4 vCPUs (AMD EPYC).", "r²SCAN single point, 9 runs: from 8 s (8 atoms, 243 k-points, light settings) to 24 s (16 atoms, 128 k-points, spin-polarised, light settings) on 4 vCPUs (AMD EPYC), summing to 1.8 min.", "r²SCAN single point, 2 runs (16 atoms, spin-polarised, light settings): 12 s (144 k-points) and 16 s (128 k-points) on 16 vCPUs (AMD EPYC).", "r²SCAN relaxation (8 atoms, 256 k-points, 5 steps): 16 s on 4 vCPUs (AMD EPYC).", "r²SCAN single point with band energies (8 atoms, 288 k-points, bands at 153 k-points): 19 s on 4 vCPUs (AMD EPYC).", "r²SCAN single point with density of states (8 atoms, 147 k-points, 1,176-point k-mesh for the density of states): 15 s on 4 vCPUs (AMD EPYC).", "r²SCAN+SOC single point with density of states (8 atoms, 147 k-points, 1,176-point k-mesh for the density of states): 20 s on 16 vCPUs (AMD EPYC).", "Together these used 24 vCPU-minutes."]}}